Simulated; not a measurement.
{"formula": "CrTeS4", "space_group": "P2/m", "property": "orbital make-up of the electronic states", "method": {"name": "r²SCAN+rVV10, with Löwdin's projections of the states", "program": "our DFT code", "known_error": "In our tests on 61 crystals, our DFT code and VASP agreed within 0.05 eV on a centre and 1 point on a share nine times in ten, but another choice of orbitals often changes a share by 10 to 60% of itself, and typically moves a centre by 0.1 eV, or by 0.3 for an early metal's d and 0.7 for a metal's p."}, "notes": ["Our DFT code projects the states on free atoms' orbitals, made orthogonal by Löwdin's method, and our own script averages over energy, so counts and shares are approximate.", "A shell's centre is the mean energy of the middle 80% of its filled states, over all its element's atoms, and its marks are the means around their 10% and 90% points. Its count includes its share of the bonds, so a formally empty shell has one too.", "Energies are from the Fermi level, and states are counted down to −17 eV. A shell may have gaps between its marks, so its centre is a mean and needn't be a level. Weight in a distant band can pull a mark far out, and the centre too.", "Densities of states are of both spins, and are converged to about 5%, except beside narrow peaks and in dips. Those at the Fermi level are averaged over about 0.1 eV, so beside a steep edge they take in its tail.", "The rest of the states lies in shells that aren't named, such as most elements' outer s, or in no orbital, as between the atoms. Most metals' empty p shells aren't projected on, so their neighbours' counts and shares take in part of that weight.", "These states are calculated without spin–orbit coupling, which would split Te 5p.", "The remaining notes are on the crystal's structure and ground state.", "r²SCAN+rVV10 can give a metal moments that are too large, or that the real one lacks, and can choose the wrong order."], "caution": "The crystal's structure or ground state is in some doubt; see the notes after the results.", "values": {"filled_shells": {"Cr 3d": {"electrons_per_atom": 4.7, "centre_eV": -2.6, "lower_mark_eV": -5.9, "upper_mark_eV": -1.2}, "Te 5s": {"electrons_per_atom": 1.8, "centre_eV": -12.35, "lower_mark_eV": -16.2, "upper_mark_eV": -3.7}, "Te 5p": {"electrons_per_atom": 3.0, "centre_eV": null, "lower_mark_eV": null, "upper_mark_eV": -3.4}, "S 3p": {"electrons_per_atom": 4.5, "centre_eV": -3.25, "lower_mark_eV": -6.1, "upper_mark_eV": -1.3}}, "states_at_the_fermi_level_per_eV_per_atom": 0.074, "mean_states_per_eV_per_atom_in_ranges_from_the_fermi_level": {"−1.5 to 0 eV": 0.4, "−0.3 to 0 eV": 0.05, "0 to 0.3 eV": 0.23, "0 to 1.5 eV": 0.13}, "shares_at_the_fermi_level_percent": {"S 3p": 63, "Cr 3d": 22, "Te 5s": 10, "Te 5p": 1, "the rest": 3}, "states_at_the_fermi_level_per_eV_per_atom_of_its_element": {"Cr 3d": 0.097, "Te 5s": 0.046, "Te 5p": 0.006, "S 3p": 0.071}}, "structure": {"cell": {"a": 6.225, "b": 3.571, "c": 5.688, "beta": 91.7}, "sites": [["Cr", "1a", 0, 0, 0], ["Te", "1e", 0.5, 0.5, 0], ["S", "2m", 0.3134, 0, 0.2528], ["S", "2n", 0.1441, 0.5, 0.7661]], "relaxed_in": "r²SCAN+rVV10", "starting_structure": "a calculated one from the Alexandria database"}, "ground_state": {"method": "r²SCAN+rVV10", "program": "our DFT code", "energy_above_hull_meV_per_atom": 48, "magnetic_order": "antiferromagnetic", "kind_of_order_is_decided_in_this_method": false}, "notes_on_the_results": {"notes": ["Part of Te 5p lies far down, among the s bands, which pull its lower mark down to −13.6 eV, and can pull its centre too, which comes out at −6.69 eV, so neither is given as a value.", "Within 1.5 eV of the Fermi level the density of states, per eV and atom and averaged over about 0.1 eV, is highest (0.88) at the lower end of that range. Unaveraged, it is under 0.002, as in a gap or a very light band, from about +0.58 to +1.32 eV.", "The remaining notes are on the crystal's structure and ground state.", "The magnetic order is undecided, since the lowest states are too close to rank with confidence.", "The ground state's bands, in r²SCAN+rVV10, touch or overlap only slightly, and that functional can close a real gap."]}, "run_times": {"this_property": ["Our DFT code, r²SCAN+rVV10 single point with density of states (12 atoms, 180 k-points, 1,188-point k-mesh for the density of states, spin-polarised): 50 s on 16 vCPUs (AMD EPYC)."]}}